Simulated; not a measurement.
{"formula": "TeO2", "space_group": "Fdd2", "property": "point defect", "of": {"defect": "interstitial H"}, "method": {"name": "HSE06 supercell at one k-point, with the atoms held where r²SCAN left them after a search in PBEsol, and corrected for its size", "program": "VASP 6.6.1, with our DFT code for the band gap and the permittivities, and pydefect 0.10.1 for the correction"}, "notes": ["Charges from +1 to −1 were calculated, in a supercell of 54 atoms whose images lie 10.0 Å apart. There, at one mean-value k-point, away from Γ, VASP relaxed nine defect structures with PBEsol, and then, with r²SCAN, the best at each charge that the defect held. A relaxation stops, often at its first step in the second functional, once it is predicted to gain under 4 meV more in the first or 8 meV in the second, and that gain is counted. One that runs out of steps may have up to 50 meV left. The size correction (after Kumagai and Oba) uses a static permittivity of 5 to 28 by axis.", "Only the nearest neighbours are listed, so longer bonds may be left out.", "The remaining notes are on the crystal's structure and ground state.", "The gap in r²SCAN is typically 20 to 30% too narrow, by our tests."], "caution": "Some of these results are doubtful; see the notes after them.", "values": {"host_band_gap_eV": 4.4, "stable_charges": [1, -1], "transition_levels": [{"charges": "+1/-1", "above_valence_band_eV": 3.03, "below_conduction_band_eV": 1.37}]}, "structure": {"cell": {"a": 8.207, "b": 10.389, "c": 4.496}, "sites": [["Te", "8a", 0, 0, 0], ["O", "16b", 0.1015, 0.1879, 0.9641]], "relaxed_in": "r²SCAN", "starting_structure": "a calculated one from the Alexandria database"}, "ground_state": {"method": "r²SCAN", "program": "our DFT code", "energy_above_hull_meV_per_atom": 15, "magnetic_order": "none"}, "notes_on_the_results": {"notes": ["VASP then ran HSE06 on four of the defect's structures and on the perfect cell, with the atoms held. Those are the states that were stable in r²SCAN or might become so, and the hybrid hasn't tested any other charge. The valence-band top is the perfect cell's highest level, moved by r²SCAN's step from its k-point to the true top, and the gap of 4.4 eV is HSE06's by our DFT code. These values leave out spin–orbit coupling, which narrows the ground state's gap by 0.04 eV.", "As the Fermi level rises through the gap, the defect's charge goes from +1 to −1. (+1/−1) lies 3.03 eV above the valence-band top and 1.37 eV below the conduction-band bottom. It takes more than one electron at once (negative U), and there the charge 0 lies 0.43 eV higher.", "Counting from the valence-band top, the study from r²SCAN's energies, in the same gap, has (+1/−1) at 3.01 eV.", "At a charge of +1, it has 1 O at 0.99 Å. At a charge of −1, it has 1 O at 1.01 Å, and one O atom has moved 1.5 Å off its site.", "In r²SCAN the lowest state at a charge of −1 came from the proton's own structure, and lies 0.22 eV below the best from the other starting structures. From +1 to that state the H stays bonded to O, and one Te–O bond lengthens from 1.96 to 3.17 Å.", "HSE06 often makes so wide a gap too narrow, by a few tenths of an eV or, in the widest, by over 2 eV, so levels may lie further from one edge or both than is given, and one just inside the true gap may be missed.", "The remaining notes are on the crystal's structure and ground state.", "The crystal lies 15 meV per atom above another structure of this formula, a measured one (COD 1520934) in space group P2_12_12_1.", "Another structure of this formula, a measured one (COD 1530871) in space group P4_32_12, lies 14 meV per atom below the crystal."], "on_the_method": {"known_error": "This sort of defect wasn't checked systematically, but donors' levels deeper than 0.1 eV were 0.3 eV from measured ones on average, and anion vacancies' 0.5 eV."}}, "run_times": {"this_property": ["Our DFT code, r²SCAN single point (6 atoms, 5×5×5 k-mesh): 5 s on 4 vCPUs (AMD EPYC).", "Our DFT code, HSE06 single point with band energies (6 atoms, 75 k-points, bands at 3 k-points): 23 s on 16 vCPUs (AMD EPYC).", "Our DFT code, r²SCAN single point with band energies (6 atoms, 7×7×7 k-mesh, bands at 4 k-points): 8 s on 4 vCPUs (AMD EPYC).", "Our DFT code, r²SCAN DFPT Γ-point phonons, permittivity and Born charges with their ground state (6 atoms, 5×5×5 k-mesh, further k-points of its own for the field's response): 11 s on 16 vCPUs (AMD EPYC).", "pydefect, finite-size charge corrections, 13 runs: 2 to 3 s each on 4 vCPUs (AMD EPYC), summing to 30 s.", "Its runs, timed or not, include those on the perfect crystal, and the semilocal search for the defect's structures."]}}